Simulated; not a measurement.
{"material": "amorphous Mg₀.₈Hf₀.₂O₀.₈₇N₀.₂₂ on Ge", "family": "amorphous insulators on silicon, germanium and other cubic channels", "design": {"channel": "Ge", "host": "Mg", "guest": "Hf", "share": 0.2, "nitrogen": 0.2}, "what": "one periodic stack of amorphous Mg₀.₈Hf₀.₂O₀.₈₇N₀.₂₂ and Ge(001), with two interfaces", "formula": "Hf15Mg60Ge88N20O76", "method": "A stack is periodic, with two abrupt interfaces on Ge(001), and has no native oxide, interlayer, hydrogen or fixed charge. The insulator has just enough extra anions to take the electrons of the faces' cut bonds. The insulator was melted and quenched between the faces by the learned potential PET-MAD, with every mass set to 25 u, under restraints that keep the channel whole, its back bonds free of anions, the anions apart and the film unpolarised. Then r²SCAN relaxed it for up to about eight steps at one k-point, with the channel's inner planes held, and lined up the two sides by the potentials at their atoms. The insulator's edges are medians over 6 cells of the glass alone, which PET-MAD quenched and r²SCAN relaxed. They are from PBE0 with 1/ε∞ of exact exchange, in one snapshot of PET-MAD's zero-point and 300 K vibrations. The channel's edges are HSE06's at r²SCAN's lattice, with the valence edge raised as spin–orbit coupling raises r²SCAN's. The code is our DFT code, but for the channel's lattice and spin–orbit shift and the glass's ε∞, which are VASP's.", "check_against_measurements": {"summary": "This method failed its check, against internal photoemission from one group on 12 channels and photoemission from seven groups on silicon. Between channels, a change in the insulator's conduction edge over the channel's valence edge was 0.68 eV off (root mean square), where 0.5 was allowed and predicting no change gives 0.70. A change of insulator was 0.69 eV off for electrons, against 0.64, and 0.87 for holes, against 0.92. Without silica, both were about twice as far off as predicting no change. Against internal photoemission, the conduction edges of insulators other than silica lay 0.5 eV too low on silicon, on average, and 0.5 eV too high on germanium. Barriers for holes were 0.7 eV too high on average, and Al₂O₃'s and HfO₂'s on silicon 0.9 to 2.3 eV too high. Nine of the alloy channels weren't compared, SiGe among them. The channel's gap, which the barrier for electrons subtracts, is unchecked, as are the density, the permittivity and the bonds.", "properties": {}}, "caveats": ["The potential feels no long-range field, and it sets where the ions near the interface end up, and so the interface's dipole. Melting eight pairs again in r²SCAN moved their mean barriers by up to 0.7 eV, and the standard errors leave that out.", "A stack has a gap if r²SCAN gives it over 0.3 eV at its one k-point. The others are averaged in, and the mean is unsound if they are the majority.", "By our own rule, a cell is partly crystallised if its cations' strongest Bragg peak is over half a perfect crystal's. Glassy ones have 0.15 to 0.4 of it, and some lie between.", "The hybrid's gaps of these glasses can miss those of real films by about 2 eV either way. Silica's is 9.9 eV against a measured 8.9 (Afanas'ev and Stesmans, 2000)."], "this_stack": {"electron_barrier_ev": 2.102, "hole_barrier_ev": 1.517, "r2scan_gap_at_one_k_point_ev": 0.389}, "mean_of_all_stacks": {"electron_barrier_ev": 1.945, "hole_barrier_ev": 1.674, "percent_with_a_gap": 50.0}, "partly_crystallised": false, "strongest_bragg_peak_of_the_cations": 0.165, "mean_atom_of_the_channel_faces": {"bonds_to_insulator_anions": 1.875, "bonds_to_insulator_cations": 0.25, "bonds_along_the_face": 0.125, "share_with_under_four_bonds": 0.0}, "largest_force_left_ev_angstrom": 0.058, "quench_ps": 14.7, "structure_from_learned_potential": {"lattice_angstrom": [[11.361, 0.0, 0.0], [0.0, 11.361, 0.0], [0.0, 0.0, 32.562]], "sites_fractional": [["Ge", 0.0248, 0.0467, 0.4325], ["Ge", 0.2437, 0.2303, 0.4392], ["Ge", 0.9716, 0.4666, 0.4447], ["Ge", 0.2847, 0.7599, 0.4372], ["Ge", 0.4699, 0.9752, 0.4427], ["Ge", 0.8042, 0.2949, 0.4399], ["Ge", 0.5286, 0.5362, 0.4302], ["Ge", 0.7495, 0.7482, 0.4402], ["Ge", 0.1299, 0.3803, 0.3977], ["Ge", 0.3815, 0.1234, 0.3945], ["Ge", 0.1287, 0.8754, 0.397], ["Ge", 0.3857, 0.6381, 0.3869], ["Ge", 0.6407, 0.378, 0.3959], ["Ge", 0.8805, 0.1457, 0.3899], ["Ge", 0.6283, 0.884, 0.3965], ["Ge", 0.8798, 0.6209, 0.3961], ["Ge", 0.0104, 0.2625, 0.3481], ["Ge", 0.2505, 0.9994, 0.3507], ["Ge", 0.0035, 0.7511, 0.352], ["Ge", 0.2519, 0.5036, 0.3509], ["Ge", 0.507, 0.2532, 0.3519], ["Ge", 0.7526, 0.0066, 0.3513], ["Ge", 0.5128, 0.7621, 0.3475], ["Ge", 0.7554, 0.5031, 0.3494], ["Ge", 0.125, 0.125, 0.3053], ["Ge", 0.375, 0.375, 0.3053], ["Ge", 0.125, 0.625, 0.3053], ["Ge", 0.375, 0.875, 0.3053], ["Ge", 0.625, 0.125, 0.3053], ["Ge", 0.875, 0.375, 0.3053], ["Ge", 0.625, 0.625, 0.3053], ["Ge", 0.875, 0.875, 0.3053], ["Ge", 0.0, 0.0, 0.2617], ["Ge", 0.25, 0.25, 0.2617], ["Ge", 0.0, 0.5, 0.2617], ["Ge", 0.25, 0.75, 0.2617], ["Ge", 0.5, 0.0, 0.2617], ["Ge", 0.75, 0.25, 0.2617], ["Ge", 0.5, 0.5, 0.2617], ["Ge", 0.75, 0.75, 0.2617], ["Ge", 0.125, 0.375, 0.2181], ["Ge", 0.375, 0.125, 0.2181], ["Ge", 0.125, 0.875, 0.2181], ["Ge", 0.375, 0.625, 0.2181], ["Ge", 0.625, 0.375, 0.2181], ["Ge", 0.875, 0.125, 0.2181], ["Ge", 0.625, 0.875, 0.2181], ["Ge", 0.875, 0.625, 0.2181], ["Ge", 0.0, 0.25, 0.1744], ["Ge", 0.25, 0.0, 0.1744], ["Ge", 0.0, 0.75, 0.1744], ["Ge", 0.25, 0.5, 0.1744], ["Ge", 0.5, 0.25, 0.1744], ["Ge", 0.75, 0.0, 0.1744], ["Ge", 0.5, 0.75, 0.1744], ["Ge", 0.75, 0.5, 0.1744], ["Ge", 0.125, 0.125, 0.1308], ["Ge", 0.375, 0.375, 0.1308], ["Ge", 0.125, 0.625, 0.1308], ["Ge", 0.375, 0.875, 0.1308], ["Ge", 0.625, 0.125, 0.1308], ["Ge", 0.875, 0.375, 0.1308], ["Ge", 0.625, 0.625, 0.1308], ["Ge", 0.875, 0.875, 0.1308], ["Ge", 0.0019, 0.9934, 0.0861], ["Ge", 0.2503, 0.2552, 0.0884], ["Ge", 0.9917, 0.5088, 0.0895], ["Ge", 0.2504, 0.7524, 0.0839], ["Ge", 0.494, 0.0061, 0.086], ["Ge", 0.7447, 0.2533, 0.0894], ["Ge", 0.5063, 0.4941, 0.0868], ["Ge", 0.7545, 0.747, 0.0844], ["Ge", 0.1228, 0.3883, 0.0514], ["Ge", 0.369, 0.1407, 0.0405], ["Ge", 0.1227, 0.878, 0.0355], ["Ge", 0.3798, 0.6149, 0.0453], ["Ge", 0.6353, 0.3746, 0.0409], ["Ge", 0.8664, 0.1241, 0.0499], ["Ge", 0.6186, 0.8716, 0.0452], ["Ge", 0.8837, 0.6215, 0.0376], ["Ge", 0.0006, 0.2517, 0.0149], ["Ge", 0.2071, 0.0555, 0.9968], ["Ge", 0.0348, 0.7144, 0.9906], ["Ge", 0.2345, 0.5103, 0.0036], ["Ge", 0.5158, 0.252, 0.9938], ["Ge", 0.7251, 0.0213, 0.0054], ["Ge", 0.5058, 0.7345, 0.002], ["Ge", 0.79, 0.4605, 0.9956], ["Mg", 0.2383, 0.9333, 0.5175], ["O", 0.2962, 0.0572, 0.9499], ["O", 0.5092, 0.2718, 0.5375], ["O", 0.4192, 0.0683, 0.7612], ["Mg", 0.8779, 0.4015, 0.7219], ["O", 0.0335, 0.5005, 0.7135], ["Hf", 0.5642, 0.6897, 0.9172], ["N", 0.1114, 0.3783, 0.8139], ["Mg", 0.6224, 0.1489, 0.5147], ["O", 0.3827, 0.3013, 0.622], ["Mg", 0.0017, 0.4625, 0.6498], ["O", 0.5868, 0.9588, 0.7029], ["O", 0.5961, 0.1052, 0.9838], ["O", 0.969, 0.7261, 0.9408], ["O", 0.258, 0.3768, 0.5581], ["N", 0.9756, 0.9504, 0.801], ["Mg", 0.8559, 0.622, 0.5159], ["O", 0.2439, 0.3269, 0.7235], ["O", 0.7886, 0.7014, 0.8231], ["O", 0.15, 0.878, 0.6084], ["Mg", 0.7342, 0.6013, 0.778], ["N", 0.9631, 0.9726, 0.8946], ["O", 0.6267, 0.5466, 0.8857], ["Mg", 0.733, 0.0968, 0.6064], ["Mg", 0.9705, 0.102, 0.9341], ["Mg", 0.8816, 0.1558, 0.7694], ["O", 0.184, 0.4359, 0.6446], ["Hf", 0.0872, 0.921, 0.857], ["O", 0.3501, 0.8554, 0.5569], ["Mg", 0.2661, 0.7338, 0.5857], ["Mg", 0.2241, 0.7797, 0.7482], ["Hf", 0.4554, 0.7467, 0.799], ["O", 0.5319, 0.0197, 0.4903], ["O", 0.9106, 0.097, 0.6254], ["Mg", 0.8726, 0.101, 0.522], ["O", 0.8737, 0.5938, 0.6572], ["O", 0.6256, 0.6483, 0.4533], ["Mg", 0.4867, 0.8677, 0.5231], ["O", 0.9237, 0.0192, 0.4723], ["O", 0.7628, 0.6893, 0.7275], ["Mg", 0.5489, 0.4943, 0.837], ["Mg", 0.7226, 0.3344, 0.6524], ["O", 0.6974, 0.1654, 0.7679], ["O", 0.417, 0.5873, 0.9269], ["N", 0.9146, 0.2125, 0.8295], ["Mg", 0.2249, 0.7197, 0.8412], ["O", 0.7226, 0.0388, 0.5457], ["Mg", 0.385, 0.2262, 0.7403], ["Mg", 0.3189, 0.9664, 0.6015], ["Mg", 0.74, 0.2166, 0.8408], ["Mg", 0.3333, 0.4693, 0.604], ["O", 0.9353, 0.9384, 0.5565], ["Hf", 0.2456, 0.2713, 0.6646], ["O", 0.21, 0.7065, 0.6921], ["N", 0.25, 0.8552, 0.8901], ["Mg", 0.3741, 0.4171, 0.9204], ["Mg", 0.6559, 0.3424, 0.767], ["O", 0.0137, 0.2533, 0.909], ["Hf", 0.3969, 0.6997, 0.6784], ["O", 0.3168, 0.5967, 0.8029], ["O", 0.7244, 0.7702, 0.9012], ["O", 0.1061, 0.8198, 0.5126], ["O", 0.3685, 0.6361, 0.6197], ["O", 0.0516, 0.743, 0.848], ["Mg", 0.3027, 0.0185, 0.7997], ["N", 0.6996, 0.0261, 0.8517], ["O", 0.2901, 0.2828, 0.4879], ["O", 0.6562, 0.1777, 0.6607], ["O", 0.5054, 0.3128, 0.9435], ["O", 0.9786, 0.2259, 0.5444], ["Mg", 0.4075, 0.9825, 0.7087], ["N", 0.3679, 0.8699, 0.4674], ["Mg", 0.203, 0.5309, 0.6958], ["Mg", 0.1041, 0.4666, 0.5603], ["Mg", 0.9543, 0.8753, 0.4984], ["O", 0.4507, 0.0846, 0.598], ["N", 0.9976, 0.5066, 0.4986], ["Mg", 0.9254, 0.4061, 0.8225], ["Hf", 0.3314, 0.0177, 0.8882], ["N", 0.7375, 0.4967, 0.5343], ["Mg", 0.6767, 0.8339, 0.8433], ["Mg", 0.9556, 0.6753, 0.7054], ["O", 0.9109, 0.3478, 0.9823], ["Hf", 0.0881, 0.23, 0.8515], ["O", 0.7429, 0.2702, 0.5878], ["Mg", 0.9644, 0.1773, 0.6804], ["Mg", 0.6367, 0.3788, 0.9078], ["O", 0.2263, 0.3213, 0.8866], ["O", 0.6226, 0.6588, 0.9765], ["O", 0.7561, 0.4608, 0.9436], ["Mg", 0.5407, 0.6378, 0.601], ["Mg", 0.1594, 0.8567, 0.6677], ["Hf", 0.2449, 0.4639, 0.8451], ["N", 0.435, 0.8053, 0.9579], ["Mg", 0.3846, 0.4124, 0.5143], ["Mg", 0.9386, 0.7641, 0.8048], ["O", 0.8773, 0.0416, 0.7138], ["Mg", 0.1372, 0.2036, 0.5184], ["O", 0.3729, 0.884, 0.6564], ["Mg", 0.453, 0.9812, 0.9677], ["O", 0.7384, 0.2323, 0.9058], ["O", 0.0327, 0.752, 0.7547], ["Mg", 0.8299, 0.5594, 0.5966], ["Mg", 0.8766, 0.3711, 0.5285], ["O", 0.699, 0.4274, 0.7082], ["Mg", 0.7838, 0.6122, 0.8757], ["N", 0.8119, 0.7757, 0.4889], ["O", 0.786, 0.9954, 0.954], ["Hf", 0.2852, 0.7066, 0.929], ["O", 0.4299, 0.0932, 0.8399], ["Mg", 0.0337, 0.6223, 0.8927], ["Mg", 0.5924, 0.6024, 0.5138], ["Mg", 0.8833, 0.363, 0.9176], ["Hf", 0.6297, 0.4013, 0.5683], ["Mg", 0.1601, 0.2875, 0.9401], ["Hf", 0.7612, 0.8612, 0.5633], ["O", 0.5031, 0.0193, 0.913], ["Mg", 0.6198, 0.8057, 0.7277], ["O", 0.375, 0.5419, 0.7052], ["O", 0.4841, 0.4971, 0.4789], ["N", 0.1733, 0.641, 0.9766], ["O", 0.4742, 0.3393, 0.7726], ["O", 0.4184, 0.7797, 0.7367], ["Mg", 0.0344, 0.7874, 0.5719], ["Mg", 0.8699, 0.9449, 0.6546], ["Mg", 0.0615, 0.0432, 0.5925], ["O", 0.4121, 0.4127, 0.8582], ["O", 0.8735, 0.7104, 0.57], ["Mg", 0.5696, 0.039, 0.7968], ["Mg", 0.1259, 0.651, 0.5049], ["O", 0.7706, 0.2403, 0.4912], ["O", 0.1417, 0.6339, 0.5654], ["O", 0.6008, 0.7549, 0.5512], ["Mg", 0.4646, 0.2663, 0.8306], ["N", 0.6635, 0.4952, 0.622], ["N", 0.1362, 0.128, 0.46], ["N", 0.2074, 0.5911, 0.8853], ["O", 0.5913, 0.8587, 0.7883], ["N", 0.224, 0.09, 0.5574], ["O", 0.973, 0.2585, 0.7357], ["O", 0.8941, 0.3286, 0.6613], ["O", 0.5088, 0.7554, 0.8587], ["O", 0.3729, 0.1536, 0.6859], ["O", 0.2927, 0.8381, 0.8029], ["Mg", 0.6949, 0.0888, 0.7109], ["N", 0.0893, 0.1565, 0.9801], ["Hf", 0.009, 0.9255, 0.7389], ["O", 0.9147, 0.4985, 0.8768], ["O", 0.1788, 0.9423, 0.7261], ["O", 0.8083, 0.4431, 0.7801], ["Hf", 0.6685, 0.0705, 0.9096], ["Mg", 0.099, 0.3613, 0.7522], ["O", 0.9838, 0.8429, 0.6814], ["Hf", 0.3592, 0.2081, 0.5665], ["O", 0.6249, 0.3366, 0.8386], ["O", 0.9573, 0.4374, 0.589], ["N", 0.1903, 0.0752, 0.8489], ["Mg", 0.5754, 0.8864, 0.648], ["Mg", 0.4197, 0.4996, 0.7593], ["O", 0.4815, 0.5089, 0.5608], ["N", 0.5755, 0.7105, 0.6664], ["Mg", 0.8769, 0.0348, 0.8437], ["Mg", 0.8615, 0.8521, 0.9238], ["Hf", 0.7033, 0.5841, 0.6768], ["O", 0.5547, 0.5917, 0.7865], ["O", 0.2452, 0.6374, 0.4658], ["Mg", 0.9193, 0.2658, 0.6023], ["N", 0.7276, 0.9137, 0.6199], ["O", 0.1202, 0.1657, 0.6502], ["Mg", 0.4932, 0.1758, 0.6457], ["O", 0.2667, 0.3976, 0.9677]]}, "structure_after_r2scan": {"lattice_angstrom": [[11.361, 0.0, 0.0], [0.0, 11.361, 0.0], [0.0, 0.0, 32.562]], "sites_fractional": [["Ge", 0.0184, 0.0428, 0.4312], ["Ge", 0.2359, 0.2282, 0.4373], ["Ge", 0.96, 0.4603, 0.4418], ["Ge", 0.2735, 0.753, 0.4363], ["Ge", 0.4609, 0.9672, 0.4425], ["Ge", 0.7974, 0.2883, 0.4386], ["Ge", 0.5216, 0.5312, 0.4291], ["Ge", 0.7436, 0.7404, 0.439], ["Ge", 0.1249, 0.3818, 0.3958], ["Ge", 0.3773, 0.1197, 0.3934], ["Ge", 0.1236, 0.8726, 0.3964], ["Ge", 0.3811, 0.6359, 0.3865], ["Ge", 0.6346, 0.3737, 0.3955], ["Ge", 0.8755, 0.1425, 0.3885], ["Ge", 0.6244, 0.8804, 0.3957], ["Ge", 0.8762, 0.6177, 0.3932], ["Ge", 0.0082, 0.2597, 0.3478], ["Ge", 0.2473, 0.9962, 0.3505], ["Ge", 0.0005, 0.7495, 0.3508], ["Ge", 0.2504, 0.5018, 0.3497], ["Ge", 0.5037, 0.2503, 0.3512], ["Ge", 0.7502, 0.0038, 0.3505], ["Ge", 0.5095, 0.7591, 0.3473], ["Ge", 0.7503, 0.4993, 0.3489], ["Ge", 0.125, 0.125, 0.3053], ["Ge", 0.375, 0.375, 0.3053], ["Ge", 0.125, 0.625, 0.3053], ["Ge", 0.375, 0.875, 0.3053], ["Ge", 0.625, 0.125, 0.3053], ["Ge", 0.875, 0.375, 0.3053], ["Ge", 0.625, 0.625, 0.3053], ["Ge", 0.875, 0.875, 0.3053], ["Ge", 0.0, 0.0, 0.2617], ["Ge", 0.25, 0.25, 0.2617], ["Ge", 0.0, 0.5, 0.2617], ["Ge", 0.25, 0.75, 0.2617], ["Ge", 0.5, 0.0, 0.2617], ["Ge", 0.75, 0.25, 0.2617], ["Ge", 0.5, 0.5, 0.2617], ["Ge", 0.75, 0.75, 0.2617], ["Ge", 0.125, 0.375, 0.2181], ["Ge", 0.375, 0.125, 0.2181], ["Ge", 0.125, 0.875, 0.2181], ["Ge", 0.375, 0.625, 0.2181], ["Ge", 0.625, 0.375, 0.2181], ["Ge", 0.875, 0.125, 0.2181], ["Ge", 0.625, 0.875, 0.2181], ["Ge", 0.875, 0.625, 0.2181], ["Ge", 0.0, 0.25, 0.1744], ["Ge", 0.25, 0.0, 0.1744], ["Ge", 0.0, 0.75, 0.1744], ["Ge", 0.25, 0.5, 0.1744], ["Ge", 0.5, 0.25, 0.1744], ["Ge", 0.75, 0.0, 0.1744], ["Ge", 0.5, 0.75, 0.1744], ["Ge", 0.75, 0.5, 0.1744], ["Ge", 0.125, 0.125, 0.1308], ["Ge", 0.375, 0.375, 0.1308], ["Ge", 0.125, 0.625, 0.1308], ["Ge", 0.375, 0.875, 0.1308], ["Ge", 0.625, 0.125, 0.1308], ["Ge", 0.875, 0.375, 0.1308], ["Ge", 0.625, 0.625, 0.1308], ["Ge", 0.875, 0.875, 0.1308], ["Ge", 0.0011, 0.9916, 0.0858], ["Ge", 0.25, 0.2543, 0.0891], ["Ge", 0.9922, 0.5072, 0.0897], ["Ge", 0.2496, 0.7504, 0.0837], ["Ge", 0.4941, 0.0045, 0.0859], ["Ge", 0.7454, 0.2507, 0.0897], ["Ge", 0.5054, 0.4947, 0.0869], ["Ge", 0.7536, 0.7461, 0.0847], ["Ge", 0.1196, 0.3824, 0.0516], ["Ge", 0.364, 0.1358, 0.0409], ["Ge", 0.1193, 0.8731, 0.0346], ["Ge", 0.3755, 0.6108, 0.0442], ["Ge", 0.6329, 0.3699, 0.0416], ["Ge", 0.8621, 0.1185, 0.0489], ["Ge", 0.6137, 0.8656, 0.0445], ["Ge", 0.8808, 0.6179, 0.0377], ["Ge", 0.9972, 0.2458, 0.0152], ["Ge", 0.2031, 0.0502, 0.997], ["Ge", 0.0299, 0.7081, 0.9901], ["Ge", 0.2282, 0.5037, 0.0033], ["Ge", 0.5109, 0.2432, 0.9966], ["Ge", 0.7177, 0.0154, 0.0047], ["Ge", 0.5029, 0.727, 0.0004], ["Ge", 0.7901, 0.4538, 0.9972], ["Mg", 0.2328, 0.9172, 0.5183], ["O", 0.2862, 0.0411, 0.9497], ["O", 0.5064, 0.2587, 0.5353], ["O", 0.4058, 0.0541, 0.7592], ["Mg", 0.8687, 0.3868, 0.7216], ["O", 0.0317, 0.4804, 0.7113], ["Hf", 0.5577, 0.676, 0.9162], ["N", 0.1042, 0.3632, 0.8127], ["Mg", 0.6207, 0.1381, 0.513], ["O", 0.3834, 0.2834, 0.6214], ["Mg", 0.9889, 0.4445, 0.6506], ["O", 0.5709, 0.9456, 0.7004], ["O", 0.5893, 0.0992, 0.984], ["O", 0.9612, 0.715, 0.9409], ["O", 0.2632, 0.3603, 0.5584], ["N", 0.9653, 0.9359, 0.7997], ["Mg", 0.8498, 0.6133, 0.5143], ["O", 0.2321, 0.3142, 0.7179], ["O", 0.778, 0.689, 0.8214], ["O", 0.1443, 0.8664, 0.6059], ["Mg", 0.7221, 0.5877, 0.7767], ["N", 0.9538, 0.9598, 0.8944], ["O", 0.6212, 0.5291, 0.8856], ["Mg", 0.7276, 0.0838, 0.6055], ["Mg", 0.9686, 0.0881, 0.9342], ["Mg", 0.873, 0.1373, 0.7682], ["O", 0.173, 0.4183, 0.6386], ["Hf", 0.0758, 0.9066, 0.8561], ["O", 0.347, 0.8402, 0.5564], ["Mg", 0.2614, 0.7191, 0.5849], ["Mg", 0.2171, 0.7576, 0.7469], ["Hf", 0.4456, 0.7296, 0.7988], ["O", 0.5241, 0.0107, 0.4897], ["O", 0.9042, 0.0838, 0.6238], ["Mg", 0.8689, 0.0908, 0.5209], ["O", 0.873, 0.5838, 0.6577], ["O", 0.6219, 0.64, 0.4517], ["Mg", 0.484, 0.8585, 0.5234], ["O", 0.9199, 0.0093, 0.4708], ["O", 0.7318, 0.6794, 0.7274], ["Mg", 0.5429, 0.4754, 0.8368], ["Mg", 0.7127, 0.3228, 0.652], ["O", 0.6888, 0.148, 0.7655], ["O", 0.4108, 0.5735, 0.9272], ["N", 0.9051, 0.1995, 0.8287], ["Mg", 0.2139, 0.7042, 0.8399], ["O", 0.7181, 0.0259, 0.5438], ["Mg", 0.3706, 0.21, 0.7373], ["Mg", 0.3119, 0.9521, 0.6008], ["Mg", 0.7294, 0.2054, 0.8388], ["Mg", 0.3536, 0.4506, 0.6022], ["O", 0.9323, 0.9276, 0.5541], ["Hf", 0.2379, 0.2522, 0.6605], ["O", 0.1914, 0.6827, 0.6902], ["N", 0.2425, 0.8425, 0.8885], ["Mg", 0.3616, 0.4054, 0.9198], ["Mg", 0.6444, 0.3264, 0.7656], ["O", 0.0017, 0.2407, 0.9089], ["Hf", 0.3887, 0.6831, 0.6759], ["O", 0.3053, 0.5789, 0.8011], ["O", 0.7169, 0.7561, 0.8998], ["O", 0.1027, 0.8029, 0.511], ["O", 0.3631, 0.6183, 0.6175], ["O", 0.041, 0.7286, 0.8471], ["Mg", 0.2897, 0.9998, 0.797], ["N", 0.6899, 0.0148, 0.8516], ["O", 0.2854, 0.2783, 0.4852], ["O", 0.6512, 0.1626, 0.6597], ["O", 0.4934, 0.3081, 0.9476], ["O", 0.9754, 0.2159, 0.5429], ["Mg", 0.3907, 0.9667, 0.7071], ["N", 0.3593, 0.8618, 0.466], ["Mg", 0.201, 0.5032, 0.6927], ["Mg", 0.1211, 0.4528, 0.5773], ["Mg", 0.9531, 0.8645, 0.4963], ["O", 0.4489, 0.0647, 0.5971], ["N", 0.9856, 0.502, 0.494], ["Mg", 0.9169, 0.3929, 0.8206], ["Hf", 0.3205, 0.0069, 0.8864], ["N", 0.7373, 0.4854, 0.5325], ["Mg", 0.6667, 0.822, 0.842], ["Mg", 0.99, 0.6597, 0.6994], ["O", 0.9116, 0.3456, 0.9827], ["Hf", 0.077, 0.2164, 0.8508], ["O", 0.7373, 0.2548, 0.5863], ["Mg", 0.9548, 0.1619, 0.6791], ["Mg", 0.6257, 0.3749, 0.9152], ["O", 0.2162, 0.3079, 0.8864], ["O", 0.6183, 0.6473, 0.9761], ["O", 0.7524, 0.452, 0.9457], ["Mg", 0.5402, 0.6264, 0.6002], ["Mg", 0.1614, 0.8443, 0.6657], ["Hf", 0.238, 0.4488, 0.8437], ["N", 0.4331, 0.7953, 0.9555], ["Mg", 0.3853, 0.3976, 0.5133], ["Mg", 0.9286, 0.7496, 0.803], ["O", 0.8704, 0.0236, 0.7122], ["Mg", 0.1354, 0.1969, 0.5179], ["O", 0.348, 0.8641, 0.6566], ["Mg", 0.445, 0.971, 0.9654], ["O", 0.7209, 0.2296, 0.904], ["O", 0.0261, 0.7364, 0.7534], ["Mg", 0.8286, 0.5503, 0.5963], ["Mg", 0.8879, 0.3708, 0.5287], ["O", 0.6917, 0.4168, 0.7066], ["Mg", 0.7755, 0.6, 0.8733], ["N", 0.8085, 0.7673, 0.4869], ["O", 0.7745, 0.9856, 0.9533], ["Hf", 0.2788, 0.6942, 0.9273], ["O", 0.4189, 0.0774, 0.8378], ["Mg", 0.0258, 0.6086, 0.8919], ["Mg", 0.589, 0.5902, 0.513], ["Mg", 0.8722, 0.3516, 0.9162], ["Hf", 0.6319, 0.3895, 0.5668], ["Mg", 0.1469, 0.2815, 0.9395], ["Hf", 0.7586, 0.8506, 0.5617], ["O", 0.4925, 0.0221, 0.9122], ["Mg", 0.5985, 0.7932, 0.7272], ["O", 0.3701, 0.5236, 0.702], ["O", 0.4756, 0.4928, 0.4778], ["N", 0.1677, 0.6346, 0.9764], ["O", 0.4569, 0.3233, 0.7691], ["O", 0.4101, 0.7564, 0.7355], ["Mg", 0.0302, 0.7758, 0.5701], ["Mg", 0.8679, 0.9313, 0.6536], ["Mg", 0.0573, 0.0318, 0.5919], ["O", 0.4047, 0.3953, 0.858], ["O", 0.8698, 0.6993, 0.568], ["Mg", 0.5561, 0.0256, 0.7952], ["Mg", 0.1198, 0.6295, 0.505], ["O", 0.7648, 0.2262, 0.488], ["O", 0.1362, 0.62, 0.5653], ["O", 0.5988, 0.7441, 0.5491], ["Mg", 0.4539, 0.2511, 0.8268], ["N", 0.6634, 0.4845, 0.6202], ["N", 0.1261, 0.13, 0.4573], ["N", 0.2011, 0.5766, 0.8848], ["O", 0.5758, 0.8471, 0.7881], ["N", 0.2226, 0.0781, 0.5555], ["O", 0.9637, 0.242, 0.7347], ["O", 0.8842, 0.3125, 0.6605], ["O", 0.4995, 0.7389, 0.8587], ["O", 0.3596, 0.1335, 0.6831], ["O", 0.2838, 0.8197, 0.8015], ["Mg", 0.6865, 0.0707, 0.7094], ["N", 0.0849, 0.1498, 0.9802], ["Hf", 0.0049, 0.9097, 0.7378], ["O", 0.9061, 0.4856, 0.8758], ["O", 0.1767, 0.9256, 0.7271], ["O", 0.8026, 0.4325, 0.7783], ["Hf", 0.6588, 0.0643, 0.9086], ["Mg", 0.091, 0.3445, 0.7503], ["O", 0.9864, 0.8321, 0.6793], ["Hf", 0.361, 0.1909, 0.5654], ["O", 0.6148, 0.3206, 0.8292], ["O", 0.9543, 0.4248, 0.5886], ["N", 0.179, 0.061, 0.8476], ["Mg", 0.5757, 0.8705, 0.6463], ["Mg", 0.4121, 0.4862, 0.7572], ["O", 0.4821, 0.4959, 0.5592], ["N", 0.5645, 0.6969, 0.6625], ["Mg", 0.8672, 0.0224, 0.8431], ["Mg", 0.8511, 0.8398, 0.9233], ["Hf", 0.6998, 0.5761, 0.6765], ["O", 0.5436, 0.5751, 0.7871], ["O", 0.2311, 0.6273, 0.4621], ["Mg", 0.9107, 0.2519, 0.601], ["N", 0.7262, 0.8999, 0.6184], ["O", 0.1121, 0.1471, 0.6477], ["Mg", 0.4884, 0.1553, 0.6456], ["O", 0.2535, 0.3911, 0.9669]]}, "definitions": "The barrier for holes is the channel's valence edge less the insulator's, and that for electrons is the insulator's conduction edge less the channel's. By our own rule, the glass's valence edge passes over one filled level for every 20 anions, which in oxides usually puts it 0.2 to 0.7 eV under the highest, and with nitrogen can put it further. Its conduction edge passes over up to as many empty levels that are spread over fewer than ten atoms.", "run_times": ["r²SCAN and HSE06 on the channel's crystal in our DFT code (8 atoms): 44 s on 16 vCPUs (Intel Xeon).", "melt, quench and vibrations of the glass with PET-MAD, 6 runs (125 atoms): 2,542 to 2,784 s each on 4 vCPUs (AMD EPYC).", "r²SCAN relaxation of the glass in our DFT code, 6 runs (125 atoms): 129 to 485 s each on 16 vCPUs (AMD EPYC).", "levels of the glass in our DFT code, once with HSE06 and twice with dielectric-dependent PBE0, 6 runs (125 atoms): 447 to 777 s each on 16 vCPUs (AMD EPYC, Intel Xeon).", "melt and quench of the insulator on the channel with PET-MAD, 10 runs (259 atoms): 1,091 to 1,619 s each on 16 vCPUs (AMD EPYC).", "r²SCAN relaxation of the stack in our DFT code, 10 runs (259 atoms): 233 to 690 s each on 16 vCPUs (AMD EPYC, Intel Xeon)."]}